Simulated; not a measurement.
{"formula": "KLiYF5", "space_group": "P2_1/c", "property": "surface energy and band edges", "of": {"face": "(1 1 -1)", "termination": "2 F, with K at 0.15 Å beneath it as cut"}, "method": {"name": "r²SCAN on a slab, with HSE06 for the band edges that are marked so", "program": "dft", "known_error": "In our tests on ten faces, ionisation energies were on average 0.4 eV off in HSE06 and 0.8 in r²SCAN, and up to 1.1 and 1.7 too low (MgO), and seven faces' affinities 0.3 and 0.4 eV off on average, and up to 0.9 and 1.2; the surface energy is untested."}, "notes": ["The band edges are the crystal's own, and leave out the face's states in the gap.", "The cut breaks 13.4 K–F (2.61 to 3.10 Å), 4.5 Y–F (2.30 to 2.31 Å) and 2.2 Li–F (1.96 Å) bonds per nm², for the two new faces together.", "The slab is bare and stoichiometric. A learned potential (PET-OMat) chose its cut and starting positions, from which r²SCAN relaxed it, with its middle held. A reconstruction may have been missed.", "The remaining notes are on the crystal's structure and ground state.", "The gap of a halide in r²SCAN is typically 25 to 35% too narrow, by our tests."], "caution": "Some of these results are doubtful; see the notes after them.", "values": {"surface_energy_J_per_m2": 0.4, "ionisation_energy_eV": 7.93, "electron_affinity_eV": -0.26, "ionisation_energy_hse06_eV": 9.02, "electron_affinity_hse06_eV": -0.55, "filled_surface_states_above_valence_top_eV": 0.13, "tensile_surface_stress_averaged_over_directions_N_per_m": 0.5, "outer_atoms_move_out_from_slab_middle_A": {"F": 0.01}}, "structure": {"cell": {"a": 6.447, "b": 11.697, "c": 6.269, "beta": 113.58}, "sites": [["K", "4e", 0.0551, 0.1508, 0.0408], ["Li", "4e", 0.4394, 0.745, 0.5391], ["Y", "4e", 0.3176, 0.5026, 0.18], ["F", "4e", 0.044, 0.5095, 0.8249], ["F", "4e", 0.276, 0.6966, 0.2218], ["F", "4e", 0.2908, 0.175, 0.7834], ["F", "4e", 0.3345, 0.5331, 0.549], ["F", "4e", 0.4619, 0.1058, 0.4627]], "relaxed_in": "r²SCAN", "starting_structure": "a measured one from the Crystallography Open Database", "slab": {"atoms": 160, "thickness_A": 24.2, "surface_cell": {"a": 6.97, "b": 13.27, "gamma": 75.5}}}, "ground_state": {"method": "r²SCAN", "program": "dft", "energy_above_hull_meV_per_atom": 0, "magnetic_order": "none"}, "notes_on_the_results": {"notes": ["The slab's lowest empty level lies 0.6 eV below the crystal's conduction band. It isn't counted as a state of the face, since it is bound by under 0.7 eV, if at all, and so probably spreads into the vacuum.", "The gap is wider than any in our tests, so the band edges may be off by more than in those."]}, "run_times": {"this_property": ["The learned potential PET-OMat, first guess at the structure, which DFT may not use (32 atoms): 15 s on 4 vCPUs (AMD EPYC).", "The learned potential PET-OMat, screening and relaxations of candidate slabs, 3 runs (at most 128 atoms): from 94 s (1 face) to 10 min (13 faces) on 16 vCPUs, summing to 15 min.", "r²SCAN relaxation in a fixed cell, 8 runs (cell with vacuum): from 16 s (32 atoms, 9 k-points, 6 steps) to 2.3 min (160 atoms, 6 k-points, 4 steps) on 16 vCPUs (Intel Xeon), summing to 8.2 min.", "r²SCAN single point, 13 runs: from 9 s (32 atoms, 16 k-points, cell with vacuum) to 2.4 min (160 atoms, 6 k-points, cell with vacuum) on 16 vCPUs, summing to 10 min.", "r²SCAN single point, 3 runs (32 atoms): from 40 s (30 k-points) to 94 s (4 k-points, cell with vacuum) on 4 vCPUs (Intel Xeon), summing to 3.8 min.", "r²SCAN single point with band energies, 4 runs (cell with vacuum): from 57 s (64 atoms, 16 k-points, bands at 20 k-points) to 4.4 min (160 atoms, 6 k-points, bands at 17 k-points) on 16 vCPUs (Intel Xeon), summing to 9.7 min.", "r²SCAN single point with band energies, 2 runs (32 atoms, bands at 1 k-point): 31 s (18 k-points) and 62 s (12 k-points) on 4 vCPUs (Intel Xeon).", "HSE06 single point with band energies (32 atoms, 12 k-points, bands at 3 k-points): 29 s on 16 vCPUs (Intel Xeon).", "HSE06 single point, 4 runs (cell with vacuum): from 25 s (32 atoms, 4 k-points) to 2.5 min (96 atoms, 2 k-points) on 16 vCPUs (Intel Xeon), summing to 5.2 min.", "Together these used 13 vCPU-hours.", "These runs were for 4 cuts of its faces together."]}}